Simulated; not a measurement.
{"step": "O–H + H′₂ → O–H′ + HH′", "site": "a dangling bond on O, backed by two Hf", "place": "1.4 Å into the amorphous HfO₂ from interface 2, monolayer MoS₂ over amorphous HfO₂", "stack": "amorphous HfO₂ on monolayer MoS₂", "series": ["the step X–H + H′₂ → X–H′ + HH′ (X is the site's own atom), at the dangling bonds in a stack of amorphous HfO₂ on monolayer MoS₂"], "model": "The clean cell has 198 atoms and is 12.7 × 11.0 Å in the plane. It repeats 6 Å of monolayer MoS₂ and 13 Å of amorphous HfO₂, with no vacuum. The periodic stack alternates unstrained monolayer MoS₂ with amorphous HfO₂, whose outermost O atoms are 11 Å apart, across van der Waals gaps. One S atom has a weak bond of 2.9 Å to an exposed Hf. The oxide's faces have 2.9 hydroxyl groups per nm². The oxide was melted and quenched alone, between flat walls, on the learned potential NEP89, and then annealed on the learned potential PET-MAD, while a restraint kept the film from polarising along the normal. This one was chosen from 8 that r²SCAN+rVV10 relaxed, by their energies, gaps, built-in fields and odd coordinations. r²SCAN+rVV10 aged it by keeping whichever of 252 local disturbances lowered it without ordering the glass further, and relaxed its atoms and its period. It is one model of many possible local structures.", "method": "Plane-wave PAW DFT in our DFT code, with waves that fade out about a cutoff of 510 eV and end at 561, the one k-point (¼, ¼, ¼) and 0.01 eV of Gaussian smearing. A model of springs sketched routes for this step, with its possible partners and the sides from which they meet. PET-MAD and another learned potential followed those, and proposed 1 route. The meta-GGA r²SCAN took a single point at each one's top, and relaxed the ends of each, with all atoms free in a fixed lattice. It ran a climbing-image nudged elastic band of five inner images on 1 of them. The screened hybrid HSE06 then relaxed that route's ends and band again. The values in the double range-separated hybrid HISS are single points on HSE06's structures. The values in the GGA RPBE are single points on r²SCAN's structures. In this stack r²SCAN has rVV10 and HSE06 has D3(BJ), and the others have no dispersion. The periodic images of each stage's fitted dipole are removed by this study's own model of layered dielectrics. In the model that corrects for periodic images, the sheet has its bulk crystal's permittivities over one layer's spacing, and a further 0.6 Å of vacuum, with smoothed edges, parts it from the insulator on each side. That width was fitted to the far atoms' potentials in 58 charged states of such stacks with glasses, and in five with h-BN. Every functional's start, top and end were solved with a search for lower electronic states. This is one step at one site of one model, and another mechanism can be lower. The energies have no vibrations, tunnelling or temperature.", "known_errors": "Against 10 measured activation energies of H₂'s reaction with dangling bonds and of the H's loss, with zero-point terms, HSE06 was 0.35 eV off on average (16% of their size). That missed our marks, but beat predicting no change between like cases. The others' mean misses were: HISS 0.36 eV (17%), r²SCAN 0.39 eV (18%). At the Si and Ge of a channel, its barriers counted from H₂ in the gas were on average 0.33 eV too low (21%), and its energies to free an H atom 0.48 eV too high (18%). Some of the measured barriers count from H₂ dissolved in the oxide, which could move that first error by 0.1 eV (6%) either way. Those are all in Si, SiGe, SiC or SiO₂, and no other material's, passivant's or step's energy was checked. In 162 cases drawn at random, a wider search from another seed found a top over 0.1 eV lower in r²SCAN for 11, by up to 1.05 eV (65% of its barrier). In 124 cases, VASP's r²SCAN barrier on the same structures differed by 0.01 eV on average (0.9%).", "conventions": "The reaction energy is the end's less the start's. Each is this route's own local minimum, with the reactants or the products side by side, and their lowest form can lie well under it. Atoms keep their numbers in the clean stack, but for added ones and the site's own H, which follow those, and z runs across the layers. Each near atom is given in one periodic image, so a bond may cross the cell's edge. An IAO charge is an atom's charge in our DFT code's intrinsic atomic orbitals.", "bonds_in_HSE06": {"broken": ["Hf68–H200", "O97–H199", "H200–H201"], "formed": ["O97–H200", "H199–H201"]}, "barrier_eV": {"HSE06": 1.31, "HISS": 1.41, "r²SCAN": 1.26, "RPBE": 1.22}, "reverse_barrier_eV": {"HSE06": 1.33, "HISS": 1.43, "r²SCAN": 1.29, "RPBE": 1.27}, "reaction_energy_eV": {"HSE06": -0.02, "HISS": -0.02, "r²SCAN": -0.03, "RPBE": -0.05}, "eV over the neutral passivated site alone and H₂ in the gas": {"start": {"HSE06": 0.09, "HISS": 0.26, "r²SCAN": 0.14, "RPBE": 0.71}, "top": {"HSE06": 1.4, "HISS": 1.67, "r²SCAN": 1.4, "RPBE": 1.93}, "end": {"HSE06": 0.06, "HISS": 0.24, "r²SCAN": 0.11, "RPBE": 0.67}}, "agreement_of_the_functionals": {"spread_of_the_barrier": "0.19 eV, or 15% of HSE06's barrier", "all_give_the_reaction_energy_one_sign": true}, "paths": {"HSE06": {"distance_along_it_angstrom": [0.0, 1.19, 3.03, 5.29, 8.34, 11.59, 11.81], "uncorrected_energy_eV": [0.0, 0.03, 1.31, 0.63, 0.23, -0.02, -0.02], "lengths_angstrom": {"Hf68–H200": [2.44, 2.37, 2.61, 2.86, 3.77, 3.67, 3.69], "O97–H199": [0.96, 0.96, 1.27, 2.69, 2.63, 2.74, 2.75], "O97–H200": [3.05, 2.73, 2.23, 1.02, 0.96, 0.96, 0.96], "H199–H201": [2.01, 1.97, 0.98, 0.75, 0.75, 0.75, 0.75], "H200–H201": [0.75, 0.76, 1.78, 2.15, 1.79, 2.41, 2.38]}}, "r²SCAN": {"distance_along_it_angstrom": [0.0, 1.17, 3.05, 5.56, 8.19, 10.91, 11.81], "uncorrected_energy_eV": [0.0, 0.03, 1.26, 0.1, 0.29, 0.07, -0.03], "lengths_angstrom": {"Hf68–H200": [2.4, 2.34, 2.65, 3.2, 3.79, 3.61, 3.68], "O97–H199": [0.96, 0.96, 1.26, 2.86, 2.63, 2.69, 2.72], "O97–H200": [3.06, 2.74, 2.22, 0.96, 0.96, 0.96, 0.96], "H199–H201": [2.02, 1.99, 0.99, 0.75, 0.75, 0.74, 0.75], "H200–H201": [0.76, 0.76, 1.83, 1.96, 1.86, 2.78, 2.38]}}}, "hydrogen's_vibrations_in_r²SCAN": {"moving_atoms_with_all_others_held": ["H199", "H200", "H201"], "harmonic_modes_per_cm": {"start": [324, 432, 481, 501, 634, 734, 916, 3666, 4177], "top": ["818i", 519, 624, 703, 1006, 1302, 1412, 1620, 3625], "end": [361, 421, 497, 528, 544, 744, 768, 3660, 4187]}, "zero_point_energy_to_add_eV": {"barrier": {"H": -0.065, "D": -0.046}, "reverse_barrier": {"H": -0.056, "D": -0.039}, "reaction_energy": {"H": -0.01, "D": -0.007}}}, "rates": {"about": "Estimates as (kT/h) exp(−barrier/kT), with any zero-point term above, and with no entropy or tunnelling. They are for atoms that already lie as at that end, so the supply of a reactant isn't in them. A barrier under 0.15 eV has none, nor has a path with no top between its ends, or an end that is held or that lies over a dip. The isotope ratio is from the harmonic partition functions of the modes above. An error of 0.1 eV is a factor of 18 at 125 °C, and of 6 at 400 °C.", "forward at 125 °C": {"log10_per_second": {"HSE06": -2.8, "HISS": -4.1, "r²SCAN": -2.2, "RPBE": -1.7}, "spread_in_decades": 2.4, "rate_over_that_with_D_for_every_moving_H": 2.8}, "forward at 400 °C": {"log10_per_second": {"HSE06": 3.8, "HISS": 3.1, "r²SCAN": 4.2, "RPBE": 4.5}, "spread_in_decades": 1.4, "rate_over_that_with_D_for_every_moving_H": 2.3}, "reverse at 125 °C": {"log10_per_second": {"HSE06": -3.2, "HISS": -4.5, "r²SCAN": -2.7, "RPBE": -2.4}, "spread_in_decades": 2.1, "rate_over_that_with_D_for_every_moving_H": 2.6}, "reverse at 400 °C": {"log10_per_second": {"HSE06": 3.6, "HISS": 2.9, "r²SCAN": 3.9, "RPBE": 4.1}, "spread_in_decades": 1.2, "rate_over_that_with_D_for_every_moving_H": 2.2}}, "electrons_in_HSE06": {"gap of monolayer MoS₂, eV": 2.12, "start": {"iao_charges": {"H199": 0.38, "H200": 0.03, "H201": 0.01, "O97": -0.79}}, "top": {"iao_charges": {"H199": 0.23, "H200": 0.39, "H201": -0.28, "O97": -0.81}}, "end": {"iao_charges": {"H199": -0.02, "H200": 0.39, "H201": 0.03, "O97": -0.79}}}, "ends_in_HSE06": {"start": [{"atom": "H199", "bonds_angstrom": {"O97": 0.959}}, {"atom": "H200", "bonds_angstrom": {"H201": 0.753, "Hf68": 2.445}, "bond_angles_degrees": [81.5]}, {"atom": "H201", "bonds_angstrom": {"H200": 0.753}}, {"atom": "O97", "bonds_angstrom": {"H199": 0.959, "Hf81": 2.1, "Hf78": 2.237}, "bond_angles_degrees": [106.3, 113.4, 127.4]}], "end": [{"atom": "H199", "bonds_angstrom": {"H201": 0.752}}, {"atom": "H200", "bonds_angstrom": {"O97": 0.959}}, {"atom": "H201", "bonds_angstrom": {"H199": 0.752}}, {"atom": "O97", "bonds_angstrom": {"H200": 0.959, "Hf81": 2.106, "Hf78": 2.213}, "bond_angles_degrees": [107.2, 114.6, 127.3]}]}, "near_atoms_in_HSE06_angstrom": {"start": {"H201": [0.73, 0.09, 0.46], "H199": [-0.7, 1.46, 0.08], "H200": [0.16, -0.39, 0.58], "Hf68": [0.99, -1.33, -1.52], "O97": [-1.07, 2.25, -0.32], "O165": [1.64, 0.67, -1.46], "O125": [-0.51, -2.23, -0.38], "O156": [-2.38, -0.01, -0.44], "S34": [-1.1, 0.72, 2.65], "O149": [3.0, -1.2, -0.56], "S31": [0.49, -2.01, 2.66], "Hf62": [-2.5, -1.9, -1.06], "S5": [2.09, 0.72, 2.65], "Hf78": [-3.02, 1.64, -1.22], "Hf81": [-0.04, 3.69, -1.45], "O111": [-2.42, 1.11, -3.04], "Hf90": [3.7, 0.56, -1.3], "O147": [1.76, 3.13, -2.17], "S44": [0.49, 3.46, 2.61], "O163": [-0.24, 2.75, -3.43], "O96": [-2.39, 3.52, -2.07], "O140": [4.09, 2.49, -0.73], "H196": [-1.29, 4.96, 0.66], "O189": [-1.21, 5.1, -0.28], "O101": [-4.57, 2.65, -0.03], "O136": [1.41, 5.03, -0.63], "Hf76": [3.29, 4.3, -1.33], "S14": [3.67, 3.47, 2.61]}, "top, those over 0.1 Å from the start": {"H201": [0.0, 0.0, 0.0], "H199": [-0.43, 0.85, -0.21], "H200": [1.17, 1.14, -0.71], "Hf68": [0.94, -1.37, -1.39], "O97": [-0.88, 2.0, -0.51], "O165": [1.72, 0.71, -1.37], "O125": [-0.52, -2.37, -0.3], "O156": [-2.54, -0.12, -0.39], "Hf78": [-2.9, 1.61, -1.15], "Hf90": [3.86, 0.52, -1.26], "O147": [1.76, 3.05, -2.1], "H196": [-1.07, 4.93, 0.75], "O189": [-1.11, 5.05, -0.2]}, "end, those over 0.1 Å from the start": {"H201": [1.55, 2.14, 0.07], "H199": [1.47, 2.71, 0.56], "H200": [-0.73, 1.46, 0.11], "O125": [-0.47, -2.14, -0.38]}}, "run_times": ["r²SCAN relaxation in our DFT code (198 atoms): 98 s on 16 vCPUs (AMD EPYC).", "r²SCAN single point with a search for lower states in our DFT code, 4 runs (198 to 200 atoms): 454 to 876 s each on 16 vCPUs (AMD EPYC, Intel Xeon).", "sketches of the reaction's routes from a model of springs: 4 s on 2 vCPUs (AMD EPYC).", "searches for saddles and their ends with a learned potential, and not DFT (200 atoms): 95 s on one shared H100.", "search of the reaction's routes with the learned potential PET-MAD (200 atoms): 1,220 s on 16 vCPUs (AMD EPYC).", "r²SCAN single point in our DFT code (200 atoms): 99 s on 16 vCPUs (Intel Xeon).", "r²SCAN relaxation of a reaction's end in our DFT code, 2 runs (200 atoms): 166 to 258 s each on 16 vCPUs (AMD EPYC, Intel Xeon).", "r²SCAN elastic band in our DFT code (200 atoms): 4,291 s on 16 vCPUs (AMD EPYC).", "HSE06 relaxation in our DFT code (198 atoms): 648 s on 16 vCPUs (AMD EPYC).", "HSE06 single point with a search for lower states in our DFT code (198 atoms): 58 s on one H200.", "HSE06 relaxation of a reaction's end in our DFT code, 2 runs (200 atoms): 722 to 1,052 s each on 16 vCPUs (AMD EPYC, Intel Xeon).", "HSE06 elastic band in our DFT code (200 atoms): 5,491 s on 32 vCPUs (AMD EPYC).", "HSE06 single point with a search for lower states in our DFT code, 3 runs (200 atoms): 56 to 59 s each on one H100.", "HISS single point with a search for lower states in our DFT code, 4 runs (198 to 200 atoms): 79 to 92 s each on one H100.", "RPBE single point with a search for lower states in our DFT code, 4 runs (198 to 200 atoms): 109 to 247 s each on 16 vCPUs (AMD EPYC, Intel Xeon).", "r²SCAN displacements of hydrogen in our DFT code, 3 runs (200 atoms): 625 to 1,376 s each on 16 vCPUs (AMD EPYC, Intel Xeon)."]}